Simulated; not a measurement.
{"title": "SiH₂Cl₂(g) → SiH₂Cl* + Cl*, at the two atoms of one dimer (bare Ge and bare Ge) on otherwise Cl-covered Ge(001)-2×1", "sort": "dissociative adsorption", "process": "epitaxy on Ge from the vapour, or its doping, pretreatment or contamination", "equation": "SiH₂Cl₂(g) → SiH₂Cl* + Cl*", "surface": "Cl-covered Ge(001)-2×1: rows of dimers, eight to a cell. Each dangling bond bears Cl, except at the reacting site. The site is the two atoms of one dimer (Ge and Ge), which are bare. What it costs to uncover a site isn't counted. In the equation, * marks a group on the surface.", "molecules": ["dichlorosilane"], "series": [{"series": "dissociative adsorption, as the cover of the other sites changes (reaction: SiH₂Cl₂(g) → SiH₂Cl* + Cl*; crystal: Ge; face: (001)-2×1; at the two atoms of one dimer (bare Ge and bare Ge))", "what_changes": "the cover of the other sites", "here": "Cl"}, {"series": "dissociative adsorption, as the crystal changes (reaction: SiH₂Cl₂(g) → SiH₂Cl* + Cl*; face: (001)-2×1; cover of the other sites: Cl; site: the two atoms of one dimer)", "what_changes": "the crystal", "here": "Ge, at the two atoms of one dimer (bare Ge and bare Ge)"}, {"series": "dissociative adsorption, as the reaction changes (crystal: Ge; face: (001)-2×1; cover of the other sites: Cl; at the two atoms of one dimer (bare Ge and bare Ge))", "what_changes": "the reaction", "here": "SiH₂Cl₂(g) → SiH₂Cl* + Cl*"}], "method": {"slab": "The slab has 7 atomic layers, and was built at the bulk's r²SCAN+rVV10 lattice constants. Its lowest two layers are held, as is the underside's ending of H. The top's reconstruction and cover were chosen, and weren't tested against others. For this record DFT relaxed all but the 64 held atoms of the slab's 158 (Ge₁₁₂H₃₂Cl₁₄), in a periodic cell of 16.00 by 16.00 Å at 90° (2.56 nm²) that is 27.5 Å high.", "dft": "Plane-wave PAW DFT in our DFT code, with a cutoff of 510 eV (around which the plane waves fade out), the single k-point (0.25, 0.25), Gaussian smearing of 0.02 eV and a dipole correction. Each gas is one molecule in a box, at the same cutoff. Structures were converged on r²SCAN+rVV10's own forces, to 0.03 eV/Å unless a doubt says otherwise, by our optimiser, in which a learned potential only chooses the next point. Each energy is then a single point with a search for lower electronic states, magnetic ones included. The values in HSE06-D3(BJ), rev-vdW-DF2 and RPBE are such single points on r²SCAN+rVV10's structures, and not those methods' own minima or saddles. RPBE has no dispersion term, so can put a state that dispersion binds, as it does a large adsorbed molecule, far too high.", "search": "Paths were searched with the potential PET-MAD (PET-MAD-S 1.6, learned from r²SCAN without spin), with D3(BJ) added. From 2 choices of reacting atoms it relaxed 112 poses with the bonds half made, tried to climb from 20 of them to saddles, and drove the bonds from 10 other starts, and found 6 paths, repeats included. 3 of the lowest paths were then tried in DFT. The record gives one that runs downhill from the gas if there is one, and otherwise the lowest, preferring those without side reactions. Each saddle has a negative curvature in DFT, and was followed down on both sides. A lower path, or another reaction altogether, may exist. Any barrier between the gas and the path's start wasn't searched for in DFT.", "clusters": "A value “on a cluster” is the slab's in HSE06-D3(BJ), plus the named method's less HSE06-D3(BJ)'s on H14Cl2Ge9Si, which is cut from each structure around the reacting atoms, with H on its 12 cut bonds. A gas is its own cluster. Those runs are our DFT code's, all-electron and scalar-relativistic, with the functionals in x2c-TZVPPall with added diffuse functions, and with no counterpoise correction. Whatever the cluster leaves out, such as most of a molecule's binding by dispersion, stays the hybrid's. As a test of the cut, the change from r²SCAN+rVV10 to HSE06-D3(BJ) in the barrier differs by 0.01 eV between cluster and slab, or 1% of that value.", "zero_point_terms": "They are harmonic, from the vibrations of 11 atoms at and around the reacting bonds, with all the others held. Each is for r²SCAN+rVV10's own states, and needn't suit a method whose value is between others.", "warnings": "The optimiser's points go through the program's interface for dynamics, which can warn of a trajectory's energy whenever the search jumps to an unrelated structure. A real change of electronic state at a given structure shows against its single point, and is then listed as a doubt."}, "known_errors": ["This sort of step missed our check against measurements. Against 3 measured activation energies of hydrides' and HCl's sticking on Si(001) and Ge(001), with zero-point terms added and the lowest of our mechanisms for each, r²SCAN+rVV10 was off by 0.33 eV on average (98% of their mean size), and too low in each. On the same structures the error was 0.26 eV (77%) in HSE06-D3(BJ), 0.21 eV (62%) in rev-vdW-DF2, 0.19 eV (57%) in RPBE. An apparent activation energy of sticking is only a rough measure of the saddle's energy from the gas.", "In 94 random steps of this kind, a second search with two to four times the tries found a path more than 0.1 eV lower, or one with no barrier, in 6, where barriers averaged 1.0 eV. Six slower ones hadn't ended, and neither search can find a mechanism that wasn't among its routes.", "On our structures, mostly of non-metals, VASP's single points repeated 133 of r²SCAN+rVV10's barriers to 0.008 eV on average (1% of their mean size), and 159 reaction energies to 0.012 eV (1%). A finer k-mesh moved such values by under 0.01 eV on average (under 1%), and by 0.17 eV at most.", "Energies are electronic ones, extrapolated to no smearing, with no zero-point, thermal or entropy terms and no spin–orbit coupling. They hold for this slab and coverage, and the slab's size wasn't varied for this case."], "reacting_bonds": {"site_and_mechanism": "SiH₂Cl goes to a surface Ge atom and Cl to the other", "bonds_to_form": ["Si159–Ge12", "Cl160–Ge11"], "bonds_to_break": ["Si159–Cl160"]}, "outcome": "One saddle was found on the path.", "values": [{"quantity": "barrier", "definition": "The energy of the saddle less that of the adsorbed complex. The path itself starts 0.05 eV above the latter, and no barrier between those two was calculated.", "eV": {"r²SCAN+rVV10": 0.61, "HSE06-D3(BJ)": 0.64, "rev-vdW-DF2": 0.73, "RPBE": 0.67, "ωB97M-V on a cluster": 0.81}, "agreement": "The slab's 3 methods with dispersion span 0.12 eV, or 20% of r²SCAN+rVV10's value.", "zero_point_term_to_add_eV": {"r²SCAN+rVV10": -0.02}}, {"quantity": "saddle's energy from the gas", "definition": "The energy of the saddle less that of the reactants apart. It's negative where the saddle lies below the gas's level.", "eV": {"r²SCAN+rVV10": -0.11, "HSE06-D3(BJ)": -0.2, "rev-vdW-DF2": 0.06, "RPBE": 0.72, "ωB97M-V on a cluster": -0.04}, "agreement": "The slab's 3 methods with dispersion disagree on the sign, and span 0.26 eV, or 236% of r²SCAN+rVV10's value. RPBE, without dispersion, has the opposite sign to r²SCAN+rVV10.", "zero_point_term_to_add_eV": {"r²SCAN+rVV10": 0.0}}, {"quantity": "reverse barrier", "definition": "The energy of the saddle less that of the path's end.", "eV": {"r²SCAN+rVV10": 1.32, "HSE06-D3(BJ)": 1.38, "rev-vdW-DF2": 1.12, "RPBE": 1.01, "ωB97M-V on a cluster": 1.44}, "agreement": "The slab's 3 methods with dispersion span 0.26 eV, or 20% of r²SCAN+rVV10's value.", "zero_point_term_to_add_eV": {"r²SCAN+rVV10": -0.02}}, {"quantity": "largest rise", "definition": "Each method's own largest rise from one state to a later one, between the reactants and the products, among the states that it calculated. In r²SCAN+rVV10 it's from the adsorbed complex to the saddle.", "eV": {"r²SCAN+rVV10": 0.61, "HSE06-D3(BJ)": 0.64, "rev-vdW-DF2": 0.73, "RPBE": 0.72, "ωB97M-V on a cluster": 0.81}, "agreement": "The slab's 3 methods with dispersion span 0.12 eV, or 20% of r²SCAN+rVV10's value.", "zero_point_term_to_add_eV": {"r²SCAN+rVV10": -0.02}}, {"quantity": "adsorption energy", "definition": "The energy of the adsorbed complex less that of the reactants apart. It's negative where the gas binds, before it reacts. Only places near the reacting sites were searched.", "eV": {"r²SCAN+rVV10": -0.72, "HSE06-D3(BJ)": -0.84, "rev-vdW-DF2": -0.67, "RPBE": 0.05, "ωB97M-V on a cluster": -0.85}, "agreement": "The slab's 3 methods with dispersion agree on the sign, and span 0.17 eV, or 24% of r²SCAN+rVV10's value. RPBE, without dispersion, has the opposite sign to r²SCAN+rVV10.", "zero_point_term_to_add_eV": {"r²SCAN+rVV10": 0.02}}, {"quantity": "reaction energy", "definition": "The energy of the path's end less that of the reactants apart. It's negative where the step releases energy. The product is the minimum in which this path ends, and may not be the lowest.", "eV": {"r²SCAN+rVV10": -1.43, "HSE06-D3(BJ)": -1.58, "rev-vdW-DF2": -1.06, "RPBE": -0.3, "ωB97M-V on a cluster": -1.48}, "agreement": "The slab's 3 methods with dispersion agree on the sign, and span 0.52 eV, or 36% of r²SCAN+rVV10's value. RPBE, without dispersion, has the same sign as r²SCAN+rVV10.", "zero_point_term_to_add_eV": {"r²SCAN+rVV10": 0.02}}], "rate_constants": {"about": "log₁₀ of rates in s⁻¹ over one saddle at one site, by harmonic transition-state theory. Each takes its method's energies, and r²SCAN+rVV10's quantum vibrations of the atoms that the zero-point terms cover, with those under 50 cm⁻¹ raised to that. The spread is that of the methods with dispersion. It isn't the whole error, since tunnelling, other paths, anharmonic motion and the other atoms' entropy are left out. None is given where a barrier is too low for the theory, or from a molecule that the method binds by under 3kT. They haven't been checked against measurements, and aren't rates of growth or etching.", "tables": [{"of": "From the gas over the saddle. It's for a free site and an ideal gas at 1 Torr, and holds while adsorbed molecules mostly desorb again. None is given where they would mostly fill the site.", "rates": [{"celsius": 300, "log10_per_second": {"r²SCAN+rVV10": 1.3, "HSE06-D3(BJ)": 2.1, "rev-vdW-DF2": -0.2, "RPBE": -6.0, "ωB97M-V on a cluster": 0.7}, "spread_in_decades": 2.3}, {"celsius": 400, "log10_per_second": {"r²SCAN+rVV10": 1.2, "HSE06-D3(BJ)": 1.9, "rev-vdW-DF2": 0.0, "RPBE": -4.9, "ωB97M-V on a cluster": 0.7}, "spread_in_decades": 1.9}, {"celsius": 500, "log10_per_second": {"r²SCAN+rVV10": 1.2, "HSE06-D3(BJ)": 1.8, "rev-vdW-DF2": 0.1, "RPBE": -4.1, "ωB97M-V on a cluster": 0.8}, "spread_in_decades": 1.7}]}, {"of": "From the adsorbed complex over the saddle. The molecule can desorb instead, so this doesn't rank gases by how readily they react.", "rates": [{"celsius": 300, "log10_per_second": {"r²SCAN+rVV10": 6.8, "HSE06-D3(BJ)": 6.5, "rev-vdW-DF2": 5.8, "RPBE": null, "ωB97M-V on a cluster": 5.1}, "spread_in_decades": 1.7}, {"celsius": 400, "log10_per_second": {"r²SCAN+rVV10": 7.6, "HSE06-D3(BJ)": 7.4, "rev-vdW-DF2": 6.7, "RPBE": null, "ωB97M-V on a cluster": 6.1}, "spread_in_decades": 1.5}, {"celsius": 500, "log10_per_second": {"r²SCAN+rVV10": 8.2, "HSE06-D3(BJ)": 8.0, "rev-vdW-DF2": 7.4, "RPBE": null, "ωB97M-V on a cluster": 6.9}, "spread_in_decades": 1.3}]}, {"of": "Backwards from the path's end over the saddle.", "rates": [{"celsius": 300, "log10_per_second": {"r²SCAN+rVV10": 1.1, "HSE06-D3(BJ)": 0.6, "rev-vdW-DF2": 2.8, "RPBE": 3.8, "ωB97M-V on a cluster": 0.0}, "spread_in_decades": 2.8}, {"celsius": 400, "log10_per_second": {"r²SCAN+rVV10": 2.8, "HSE06-D3(BJ)": 2.4, "rev-vdW-DF2": 4.3, "RPBE": 5.1, "ωB97M-V on a cluster": 1.9}, "spread_in_decades": 2.4}, {"celsius": 500, "log10_per_second": {"r²SCAN+rVV10": 4.1, "HSE06-D3(BJ)": 3.7, "rev-vdW-DF2": 5.4, "RPBE": 6.1, "ωB97M-V on a cluster": 3.3}, "spread_in_decades": 2.1}]}]}, "states": {"about": "All of these are r²SCAN+rVV10's, unless a key names another method. An atom's number is its place in the cell, and a bonded neighbour is any atom within about 1.3 times the sum of the covalent radii, which at a saddle can be a mere contact. Energies count from the surface before the step, with any arriving gas far away. An imaginary wavenumber is from DFT's curvature along a direction that the optimiser's model gave, so its size is a lower limit. Stiff vibrations are the harmonic ones above 1300 cm⁻¹, of the atoms around the reacting bonds alone. Bader's charges are left out where their basins were doubtful, and on a slab with covalent bonds between like atoms, where their signs can mislead. Löwdin's are on another scale, and are too positive by the electrons that their orbitals miss, as their mean shows. A slab's gap and edges are those of the whole thin slab at its k-points, surface states and underside included, so they aren't the material's own. Those points omit Γ, so they can overstate even the slab's gap, and serve only to compare states. Where a molecule has no bound empty level, its LUMO is a state of its box. The dipole is the whole cell's, and is positive where its positive end is on top.", "in_order": [{"state": "the surface before the step", "is": "a minimum", "bonded_neighbours_Å": {"Ge11": "Ge23 2.43, Ge27 2.44, Ge12 2.53", "Ge12": "Ge11 2.53, Ge28 2.53, Ge24 2.53"}, "loewdin_charges_e": {"Ge11": 0.26, "Ge12": 0.01, "mean of all atoms": 0.03}, "gap_eV": {"r²SCAN+rVV10": 1.1, "HSE06-D3(BJ)": 1.51}, "band_edges_from_the_vacuum_eV": {"r²SCAN+rVV10": {"highest_filled": -6.46, "lowest_empty": -5.36}, "HSE06-D3(BJ)": {"highest_filled": -6.7, "lowest_empty": -5.19}}, "dipole_e_Å": -1.9}, {"state": "the arriving gas", "is": "a molecule of SiH₂Cl₂", "lengths_Å": {"Si159–Cl160": 2.04}, "stiff_vibrations_per_cm": [2268, 2280], "bonded_neighbours_Å": {"Si159": "H162 1.47, H163 1.47, Cl160 2.04, Cl161 2.04", "Cl160": "Si159 2.04"}, "loewdin_charges_e": {"Si159": 0.97, "Cl160": -0.24, "mean of all atoms": 0.07}, "homo_lumo_gap_eV": {"r²SCAN+rVV10": 7.38, "HSE06-D3(BJ)": 8.03}}, {"state": "the adsorbed complex", "is": "a minimum off the path, the lowest that was found with the gas whole, which may lie at another site", "energy_eV": -0.72, "lengths_Å": {"Si159–Cl160": 2.12, "Cl160–Ge11": 2.58, "Si159–Ge11": 3.7}, "stiff_vibrations_per_cm": [2285, 2314], "bonded_neighbours_Å": {"Ge11": "Ge23 2.45, Ge27 2.45, Ge12 2.58, Cl160 2.58", "Si159": "H162 1.47, H163 1.47, Cl161 2.02, Cl160 2.12", "Cl160": "Si159 2.12, Ge11 2.58"}, "loewdin_charges_e": {"Ge11": 0.22, "Si159": 0.94, "Cl160": -0.09, "mean of all atoms": 0.03}, "gap_eV": {"r²SCAN+rVV10": 1.66, "HSE06-D3(BJ)": 2.06}, "dipole_e_Å": -1.46}, {"state": "the path's start", "is": "a minimum", "energy_eV": -0.68, "lengths_Å": {"Si159–Ge12": 3.69, "Cl160–Ge11": 2.56, "Si159–Cl160": 2.12}}, {"state": "the saddle", "is": "a saddle", "energy_eV": -0.11, "lengths_Å": {"Si159–Ge12": 2.73, "Cl160–Ge11": 2.31, "Si159–Cl160": 2.43}, "angles_deg": {"Cl160–Si159–Ge12": 79, "Si159–Cl160–Ge11": 103}, "imaginary_wavenumber_per_cm": 164, "stiff_vibrations_per_cm": [2223, 2285], "bonded_neighbours_Å": {"Ge11": "Cl160 2.31, Ge23 2.44, Ge27 2.44, Ge12 2.48", "Ge12": "Ge24 2.48, Ge11 2.48, Ge28 2.48, Si159 2.73", "Si159": "H163 1.47, H162 1.48, Cl161 2.08, Cl160 2.43, Ge12 2.73", "Cl160": "Ge11 2.31, Si159 2.43"}, "loewdin_charges_e": {"Ge11": 0.25, "Ge12": -0.06, "Si159": 0.79, "Cl160": -0.09, "mean of all atoms": 0.03}, "gap_eV": {"r²SCAN+rVV10": 1.73, "HSE06-D3(BJ)": 2.14}, "dipole_e_Å": -1.92}, {"state": "the path's end", "is": "a minimum", "energy_eV": -1.43, "lengths_Å": {"Si159–Ge12": 2.4, "Cl160–Ge11": 2.16, "Si159–Cl160": 3.82}, "stiff_vibrations_per_cm": [2241, 2265], "bonded_neighbours_Å": {"Ge11": "Cl160 2.16, Ge23 2.44, Ge27 2.44, Ge12 2.52", "Ge12": "Si159 2.40, Ge28 2.46, Ge24 2.46, Ge11 2.52", "Si159": "H163 1.48, H162 1.48, Cl161 2.04, Ge12 2.40", "Cl160": "Ge11 2.16"}, "loewdin_charges_e": {"Ge11": 0.32, "Ge12": -0.04, "Si159": 0.69, "Cl160": -0.21, "mean of all atoms": 0.03}, "gap_eV": {"r²SCAN+rVV10": 1.74, "HSE06-D3(BJ)": 2.15}, "dipole_e_Å": -1.89}]}, "structures": {"about": "Positions in Å of the reacting groups and the atoms that hold them, with the vacuum along +z. The slab is periodic in its plane, so two bonded atoms may be printed a cell apart. The minima and saddles are r²SCAN+rVV10's.", "the path's start": "Ge11 9.02 8.00 15.13; Ge12 11.51 8.00 15.81; Ge23 8.10 6.00 14.05; Ge24 11.89 6.16 14.12; Ge27 8.10 10.00 14.05; Ge28 11.89 9.84 14.12; Si159 9.31 8.10 18.76; Cl160 7.73 8.00 17.34; Cl161 8.40 8.20 20.56; H162 10.06 6.85 18.60; H163 10.04 9.34 18.46", "the saddle": "Ge11 8.91 7.99 15.15; Ge12 11.35 8.00 15.59; Ge23 8.08 5.98 14.06; Ge24 11.90 6.09 14.11; Ge27 8.08 10.02 14.08; Ge28 11.91 9.91 14.12; Si159 10.90 8.00 18.28; Cl160 8.62 7.88 17.45; Cl161 10.04 7.55 20.11; H162 12.02 7.04 18.32; H163 11.17 9.45 18.30", "the path's end": "Ge11 8.76 8.00 15.30; Ge12 11.27 8.02 15.47; Ge23 8.10 6.00 14.08; Ge24 11.90 6.05 14.15; Ge27 8.10 10.00 14.06; Ge28 11.89 9.96 14.08; Si159 11.64 8.35 17.82; Cl160 7.87 8.04 17.28; Cl161 11.01 6.70 18.83; H162 13.06 8.61 18.10; H163 10.77 9.49 18.16"}, "run_times": ["relaxations with the learned potential PET-MAD and D3(BJ) (158 atoms): 47 s on 8 vCPUs (AMD EPYC).", "r²SCAN+rVV10 relaxation in our DFT code, with the learned potential PET-MAD choosing the steps, 6 runs (158 to 163 atoms): 113 to 258 s each on 16 vCPUs (AMD EPYC, Intel Xeon).", "r²SCAN+rVV10 single point in our DFT code, with a search for lower electronic states, 9 runs (158 to 163 atoms): 208 to 519 s each on 16 vCPUs (AMD EPYC, Intel Xeon).", "search for the step's paths with the learned potential PET-MAD and D3(BJ) (163 atoms): 2,143 s on 16 vCPUs (Intel Xeon).", "r²SCAN+rVV10 relaxation of a molecule in our DFT code, with the learned potential PET-MAD choosing the steps (5 atoms): 17 s on 8 vCPUs (AMD EPYC).", "r²SCAN+rVV10 single point of a molecule in our DFT code, with a search for lower electronic states (5 atoms): 21 s on 8 vCPUs (AMD EPYC).", "r²SCAN+rVV10 search for saddles and their ends in our DFT code, with the learned potential PET-MAD choosing the steps (163 atoms): 2,514 s on 16 vCPUs (AMD EPYC).", "rev-vdW-DF2 single point of a molecule in our DFT code, with a search for lower electronic states (5 atoms): 11 s on 8 vCPUs (AMD EPYC).", "RPBE single point of a molecule in our DFT code, with a search for lower electronic states (5 atoms): 7 s on 8 vCPUs (AMD EPYC).", "HSE06-D3(BJ) single point of a molecule in our DFT code, with a search for lower electronic states (5 atoms): 16 s on 8 vCPUs (AMD EPYC).", "rev-vdW-DF2 single point in our DFT code, with a search for lower electronic states (158 atoms): 143 s on 16 vCPUs (AMD EPYC).", "RPBE single point in our DFT code, with a search for lower electronic states (158 atoms): 155 s on 16 vCPUs (AMD EPYC).", "HSE06-D3(BJ) single point in our DFT code, with a search for lower electronic states (158 atoms): 40 s on one H200.", "rev-vdW-DF2 single points on 3 structures in our DFT code, with a search for lower electronic states (163 atoms): 869 s on 16 vCPUs (AMD EPYC).", "RPBE single points on 3 structures in our DFT code, with a search for lower electronic states (163 atoms): 751 s on 16 vCPUs (AMD EPYC).", "HSE06-D3(BJ) single points on 3 structures in our DFT code, with a search for lower electronic states (163 atoms): 117 s on one H200.", "r²SCAN+rVV10 force constants by finite differences in our DFT code, 4 runs (158 to 163 atoms): 837 to 3,088 s each on 16 vCPUs (AMD EPYC).", "r²SCAN+rVV10 force constants by finite differences in our DFT code (5 atoms): 58 s on 8 vCPUs (AMD EPYC).", "single points of a molecule or a capped cluster in HSE06-D3(BJ), ωB97M-V, r²SCAN+rVV10, in a triple-zeta basis, in our DFT code, 2 runs (5 to 21 atoms): 3 to 35 s each on 8 vCPUs (AMD EPYC).", "single points of a molecule or a capped cluster in HSE06-D3(BJ), ωB97M-V, r²SCAN+rVV10, in a triple-zeta basis, in our DFT code, 3 runs (26 atoms): 41 to 61 s each on 16 vCPUs (AMD EPYC, Intel Xeon)."]}